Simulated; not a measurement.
{"material": "amorphous B₇₄H₁₂C₇N₇ at 2.340 g/cm³", "family": "covalent amorphous films", "design": {"base": "B", "second": "N", "second_percent": 7, "third": "H", "third_percent": 12, "fourth": "C", "fourth_percent": 7, "packing": 93}, "nominal_atomic_percent": {"B": 74.0, "C": 7.0, "H": 12.0, "N": 7.0}, "method": "One cell of this glass, which learned potentials quenched from the melt and DFT then relaxed. One cell's values scatter about the glass's. Springs hindered gas molecules from forming while it was hot, and where there is Si they also hinder any O from bonding to C or H. The density is an input. So fast a quench leaves far more dangling bonds than a real film has, and the composition may really crystallise or unmix. VASP then calculated the cells in r²SCAN+rVV10 at one k-point, without spin. A cell counts as relaxed if no force is over 0.15 eV/Å. A learned potential proposes how the ions follow a strain or a field, and directions in which it slides are pinned. That can leave one cell's modulus a fifth too high. The moduli are Voigt's averages, an upper bound. Neighbours are counted within 0.4 Å of the sum of their covalent radii but not across four-membered rings, and their means are over the atoms other than hydrogen. The mean bond length averages each kind of bond's median, and leaves out bonds to hydrogen. The formation energy is from the elements' crystals and molecules, whose runs had their own cutoff and k-meshes, with no correction. The electrons' responses are plain r²SCAN's. The spectrum is of independent electrons on a finer mesh, with the empty bands raised by HSE06's shift. The index is at 633 nm, from ε∞ in a finite field, with that spectrum's dispersion. A defect's absorption can pull a cell's index below √ε∞.", "check_against_measurements": {"summary": "Against measurements on deposited films, at their measured densities, this method's mean error, and its root-mean-square error in a change, were: Young's modulus 15% high and 31% (9 cases, and 4 with no value); index 31% high and 76% (10 cases, and 7 with no value); dielectric constant κ 4% low and 23% (13 cases, and 1 with no value). Over amorphous materials of all sorts, they were 1% high and 2% for 50 bond lengths, and 1% high and 13% for 53 coordination numbers. The index did no better than predicting no change. No formation energy or thermal conductivity was compared.", "properties": {"Young's modulus": {"bar": "missed, with an error in a change of 31%, against a bar of 22% and 143% for predicting no change", "least_change_taken_as_resolved": "37%"}, "dielectric constant κ": {"bar": "missed, with an error in a change of 23%, against a bar of 15% and 40% for predicting no change", "least_change_taken_as_resolved": "27%"}, "mean bond length": {"bar": "missed, with an error in a change of 2.7% among films, against a bar of 2% and 22% for predicting no change", "least_change_taken_as_resolved": "4%"}, "mean coordination number": {"bar": "missed, with an error in a change of 13% (15% among films), against a bar of 10% and 69% for predicting no change", "least_change_taken_as_resolved": "17%"}}, "failed": {"refractive index": "an error in a change of 76%, against a bar of 3.5% and 18% for predicting no change"}}, "atoms_in_the_cell": {"B": 79, "C": 7, "H": 13, "N": 8}, "density_g_per_cm3": 2.34, "youngs_modulus_gpa": 309.791, "mean_coordination": 5.372, "mean_bond_length_angstrom": 1.742, "formation_energy_ev_per_atom": 0.091, "pressure_gpa": 1.203, "bulk_modulus_gpa": 174.692, "shear_modulus_gpa": 128.604, "failures": [], "structure_from_the_learned_potential": {"cubic_cell_side_angstrom": 9.104, "positions_angstrom": {"B": [[6.429, 5.576, 5.339], [3.963, 2.794, 0.851], [8.047, 3.295, 3.183], [0.179, 7.29, 6.24], [6.492, 3.513, 7.232], [2.842, 2.797, 2.152], [4.533, 7.408, 3.803], [5.42, 1.899, 1.218], [3.718, 1.909, 3.53], [5.253, 1.35, 2.906], [2.712, 7.332, 6.592], [5.813, 1.2, 8.828], [1.825, 8.955, 4.245], [5.805, 5.797, 3.709], [1.642, 2.644, 5.147], [6.301, 2.684, 2.585], [4.663, 5.641, 7.763], [3.754, 8.178, 0.092], [7.983, 2.913, 7.997], [1.646, 7.527, 5.232], [3.851, 1.358, 1.85], [2.476, 3.85, 6.109], [2.235, 5.98, 4.297], [8.189, 3.373, 0.558], [3.899, 4.242, 1.869], [3.379, 6.578, 2.696], [3.483, 6.332, 0.065], [8.143, 4.968, 2.257], [2.604, 7.549, 3.685], [5.539, 7.259, 8.281], [5.253, 4.417, 4.689], [6.707, 7.587, 1.435], [6.884, 4.533, 0.973], [1.62, 5.252, 2.069], [8.489, 0.846, 5.044], [4.939, 8.985, 8.06], [0.038, 2.683, 5.753], [7.525, 4.554, 8.396], [2.73, 0.036, 5.841], [4.916, 8.517, 2.422], [3.536, 4.837, 5.062], [2.222, 4.083, 4.382], [2.865, 5.797, 7.615], [3.909, 6.121, 6.216], [7.829, 1.631, 0.156], [5.22, 2.789, 3.973], [3.205, 8.889, 7.637], [0.668, 8.522, 1.477], [0.752, 3.874, 0.697], [6.682, 5.852, 2.243], [5.565, 6.485, 6.502], [7.721, 6.148, 3.831], [4.513, 0.055, 6.32], [8.082, 5.091, 5.32], [8.141, 7.028, 8.593], [5.754, 8.129, 6.702], [8.256, 8.64, 6.224], [2.372, 7.413, 8.33], [5.29, 4.193, 2.941], [8.454, 0.586, 1.584], [1.069, 3.805, 8.035], [0.736, 7.841, 8.903], [0.832, 1.396, 4.093], [4.553, 7.585, 5.54], [0.131, 6.913, 1.082], [6.743, 3.83, 5.573], [2.234, 8.452, 2.258], [0.219, 0.457, 0.008], [2.587, 1.321, 4.583], [3.729, 3.654, 3.537], [8.892, 4.743, 3.839], [9.019, 8.163, 4.748], [2.731, 1.992, 6.221], [8.913, 8.4, 7.685], [7.952, 2.176, 1.907], [8.223, 8.026, 2.256], [5.445, 6.968, 2.509], [5.5, 3.647, 1.335], [0.433, 2.178, 2.636]], "C": [[5.143, 4.143, 7.748], [8.661, 5.899, 6.537], [3.616, 8.901, 1.553], [6.824, 1.83, 7.857], [8.168, 3.526, 4.803], [3.12, 5.597, 1.532], [0.292, 5.462, 1.424]], "H": [[3.454, 2.76, 8.889], [6.894, 8.515, 6.223], [7.461, 1.049, 4.494], [4.366, 3.592, 7.239], [8.515, 1.472, 6.113], [7.024, 1.177, 7.028], [3.824, 2.432, 6.388], [5.773, 0.24, 3.181], [6.608, 5.237, 9.074], [4.947, 1.053, 5.857], [5.052, 3.829, 8.765], [1.1, 1.241, 9.018], [1.307, 0.869, 7.407]], "N": [[2.275, 0.853, 7.1], [1.291, 4.989, 3.603], [8.276, 7.514, 3.666], [0.127, 3.012, 7.238], [8.206, 5.737, 7.793], [2.08, 4.544, 7.297], [6.773, 7.37, 0.01], [1.397, 2.941, 1.839]]}}, "structure_relaxed_by_dft": {"cubic_cell_side_angstrom": 9.104, "positions_angstrom": {"B": [[6.418, 5.552, 5.34], [3.958, 2.814, 0.861], [8.081, 3.258, 3.212], [0.104, 7.305, 6.289], [6.506, 3.486, 7.242], [2.807, 2.785, 2.138], [4.559, 7.396, 3.807], [5.391, 1.905, 1.223], [3.712, 1.882, 3.549], [5.25, 1.359, 2.918], [2.801, 7.387, 6.555], [5.791, 1.204, 8.824], [1.766, 8.973, 4.296], [5.769, 5.791, 3.671], [1.688, 2.657, 5.173], [6.277, 2.701, 2.574], [4.669, 5.614, 7.777], [3.79, 8.185, 0.099], [8.006, 2.957, 8.005], [1.641, 7.548, 5.273], [3.852, 1.348, 1.862], [2.444, 3.896, 6.092], [2.24, 6.015, 4.266], [8.171, 3.462, 0.618], [3.898, 4.244, 1.861], [3.298, 6.531, 2.796], [3.49, 6.325, 0.079], [8.154, 4.91, 2.2], [2.593, 7.628, 3.689], [5.573, 7.254, 8.269], [5.233, 4.405, 4.672], [6.871, 7.523, 1.389], [6.82, 4.569, 0.946], [1.638, 5.211, 2.019], [8.491, 0.844, 5.048], [4.924, 8.997, 8.05], [0.031, 2.632, 5.758], [7.488, 4.558, 8.381], [2.606, 0.009, 5.888], [4.837, 8.522, 2.515], [3.504, 4.868, 5.049], [2.217, 4.069, 4.352], [2.874, 5.791, 7.634], [3.904, 6.124, 6.22], [7.87, 1.645, 0.216], [5.212, 2.755, 4.003], [3.195, 8.928, 7.672], [0.7, 8.526, 1.482], [0.779, 3.837, 0.675], [6.731, 5.856, 2.27], [5.587, 6.459, 6.518], [7.693, 6.145, 3.815], [4.478, 0.04, 6.313], [8.075, 5.085, 5.294], [8.218, 6.955, 8.625], [5.714, 8.114, 6.69], [8.238, 8.678, 6.203], [2.383, 7.412, 8.323], [5.3, 4.174, 2.927], [8.543, 0.623, 1.638], [1.102, 3.794, 8.054], [0.742, 7.826, 8.872], [0.832, 1.452, 4.158], [4.561, 7.534, 5.533], [0.104, 6.916, 1.077], [6.748, 3.8, 5.566], [2.253, 8.415, 2.223], [0.218, 0.449, 0.036], [2.599, 1.291, 4.615], [3.743, 3.657, 3.582], [8.889, 4.728, 3.794], [9.024, 8.145, 4.77], [2.753, 2.012, 6.289], [8.908, 8.462, 7.699], [7.938, 2.184, 1.925], [8.286, 8.035, 2.274], [5.557, 7.052, 2.492], [5.479, 3.654, 1.314], [0.413, 2.134, 2.64]], "C": [[5.098, 4.101, 7.646], [8.621, 5.901, 6.525], [3.596, 8.908, 1.546], [6.871, 1.817, 7.927], [8.175, 3.497, 4.806], [3.12, 5.604, 1.55], [0.296, 5.449, 1.392]], "H": [[3.359, 2.705, 8.944], [6.854, 8.552, 6.222], [7.492, 1.013, 4.425], [4.526, 3.82, 6.767], [8.435, 1.474, 6.119], [7.114, 1.155, 7.115], [3.856, 2.344, 6.525], [5.821, 0.253, 3.092], [6.573, 5.291, 9.061], [4.957, 0.982, 5.757], [4.645, 3.521, 8.412], [1.071, 1.268, 9.027], [1.288, 0.955, 7.524]], "N": [[2.224, 0.864, 7.131], [1.296, 4.994, 3.587], [8.298, 7.51, 3.676], [0.156, 2.972, 7.256], [8.227, 5.704, 7.797], [2.053, 4.575, 7.289], [6.852, 7.372, 9.056], [1.393, 2.922, 1.816]]}}, "run_times": ["melt and quenches on learned NEPs in LAMMPS, and an anneal on PET-MAD-S 1.6, 6 runs (107 to 110 atoms): 6,403 to 7,460 s each on 4 vCPUs (AMD EPYC).", "r²SCAN+rVV10 relaxation in VASP, 6 runs (107 to 110 atoms): 399 to 1,043 s each on 16 vCPUs (AMD EPYC, Intel Xeon).", "r²SCAN response to a field in VASP, with no result: 45 s on 16 vCPUs (AMD EPYC).", "r²SCAN+rVV10 elastic constants in VASP, 6 runs (107 to 110 atoms): 652 to 1,230 s each on 16 vCPUs (AMD EPYC, Intel Xeon).", "HSE06 levels in VASP, 4 runs (108 to 110 atoms): 35 to 61 s each on 16 vCPUs (Intel Xeon).", "r²SCAN optical spectrum in VASP, 4 runs (108 to 110 atoms): 203 to 260 s each on 16 vCPUs (AMD EPYC, Intel Xeon).", "r²SCAN response to a field in VASP, 3 runs (108 to 109 atoms): 586 to 1,269 s each on 16 vCPUs (AMD EPYC, Intel Xeon).", "r²SCAN+rVV10 force constants in VASP, 3 runs (108 to 109 atoms): 448 to 563 s each on 16 vCPUs (AMD EPYC)."]}